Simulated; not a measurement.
{"formula": "SrCo2In9", "space_group": "P6/mmm", "property": "electric field gradients and quadrupole couplings", "method": {"name": "r²SCAN", "program": "dft", "known_error": "In our tests on 74 crystals, 83 quadrupole couplings of various elements lay typically 10% from the measured ones, and within 25% four times in five, though small ones can be far off."}, "notes": ["The gradients are for atoms at rest. Vzz is the tensor's principal value of largest size. A coupling is the size of eQVzz/h, for the isotope's tabulated quadrupole moment Q (Stone, IAEA, INDC(NDS)-0833, 2021). A site's number counts its element's sites in the structure's order.", "Spin–orbit coupling is left out, which can move the gradients at and beside In. In our tests it moved some heavy elements' by next to nothing, and Bi's in Bi₂Se₃ by over half.", "The remaining notes are on the crystal's structure and ground state.", "r²SCAN puts the magnetic metals Cr, Fe and Co too low in energy beside many of their compounds, so one that has been made can seem unstable, most of all where that element is among its competing phases."], "caution": "Some of these results are doubtful; see the notes after them.", "values": {"sites": {"Sr": {"Vzz_1e21_V_per_m2": -1.12, "asymmetry": 0.0, "isotope": "87Sr", "quadrupole_coupling_size_MHz": 8.25, "highest_NQR_line_MHz": 1.38}, "Co": {"Vzz_1e21_V_per_m2": -1.6, "asymmetry": 0.0, "isotope": "59Co", "quadrupole_coupling_size_MHz": 16.2, "highest_NQR_line_MHz": 3.48}, "In1": {"Vzz_1e21_V_per_m2": -26.2, "asymmetry": 0.35, "Vzz_axis": "at right angles to c (towards a neighbouring Co)", "isotope": "115In", "quadrupole_coupling_size_MHz": 490, "highest_NQR_line_MHz": 80.9}, "In2": {"Vzz_1e21_V_per_m2": 4.26, "asymmetry": 0.33, "Vzz_axis": "at right angles to c", "isotope": "115In", "quadrupole_coupling_size_MHz": 79.5, "highest_NQR_line_MHz": 13.1}}}, "structure": {"cell": {"a": 8.693, "c": 4.241}, "sites": [["Sr", "1a", 0, 0, 0], ["Co", "2c", "1/3", "2/3", 0], ["In", "3f", 0.5, 0, 0], ["In", "6m", 0.2089, 0.4178, 0.5]], "relaxed_in": "r²SCAN", "starting_structure": "a calculated one, made by putting other elements into a structure from the Materials Project or the Crystallography Open Database and relaxing it with the learned potential PET-OMat"}, "ground_state": {"method": "r²SCAN", "program": "dft", "energy_above_hull_meV_per_atom": 20, "magnetic_order": "none"}, "notes_on_the_results": {"notes": ["By Löwdin's projections, In1's p orbital along the axis of Vzz holds 0.86 electrons, and the two across it 0.60 each on average; In2's p orbital along the axis of Vzz holds 0.64 electrons, and the two across it 0.73 each on average. These counts move charge from anions to cations, so they compare only between sites with like neighbours, and to about 0.03 electron. In our tests such counts followed large changes of a gradient, but not always those of about 10%.", "At Sr and Co, a coarser mesh of k-points may change the gradient by up to a quarter, or by 0.04 × 10²¹ V/m² where it is small."]}, "run_times": {"this_property": ["r²SCAN single point with electric field gradients (12 atoms, 960 k-points): 22 s on 16 vCPUs (Intel Xeon).", "r²SCAN single point with electric field gradients (12 atoms, 432 k-points): 38 s on 4 vCPUs (Intel Xeon).", "r²SCAN single point (12 atoms, 432 k-points): 71 s on 4 vCPUs (Intel Xeon).", "Together these used 13 vCPU-minutes."]}}